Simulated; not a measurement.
{"formula": "Rb2TlGaF6", "space_group": "Fm-3m", "property": "spin–orbit splittings at the band edges", "method": {"name": "r²SCAN with spin–orbit coupling", "program": "dft", "known_error": "In our tests on 11 semiconductors with no atom heavier than tellurium, r²SCAN's split-off energies were typically 5% under the measured ones (in Carrier and Wei, arXiv:cond-mat/0403409), while its gaps are usually too narrow, and its spin splittings have had only one test against measurement (Sakano et al., arXiv:1205.3005)."}, "notes": ["The bands, and so the gap, were made self-consistent with spin–orbit coupling, with no atom moved.", "The crystal has an inversion, which with time reversal keeps every level twofold, so no band's spins are split.", "The remaining notes are on the crystal's structure and ground state.", "Without spin–orbit coupling, the gap in r²SCAN of a halide of Tl or Pb is typically about 10% too narrow.", "With spin–orbit coupling a gap in r²SCAN is usually too narrow, so it needn't be nearer the real one than the gap without."], "caution": "The crystal's structure or ground state is in some doubt; see the notes after the results.", "structure": {"cell": {"a": 9.012}, "sites": [["Rb", "8c", 0.25, 0.25, 0.25], ["Tl", "4a", 0, 0, 0], ["Ga", "4b", 0.5, 0.5, 0.5], ["F", "24e", 0.2897, 0, 0]], "relaxed_in": "r²SCAN", "starting_structure": "a calculated one from the Materials Project"}, "values": {"r²SCAN_gap_without_the_coupling_eV": 4.98, "r²SCAN_gap_with_the_coupling_eV": 4.76, "valence_top_at": "X", "conduction_bottom_at": "L", "valence_spin_splitting_meV": 0, "valence_spin_splitting_coefficient_α_eV_Å": 0, "conduction_spin_splitting_meV": 0, "conduction_spin_splitting_coefficient_α_eV_Å": 0}, "ground_state": {"method": "r²SCAN", "program": "dft", "energy_above_hull_meV_per_atom": 17, "magnetic_order": "none"}, "notes_on_the_results": {"notes": ["Without the coupling, neither edge is a threefold level that lies clear of the other bands, so no split-off energy is given.", "The remaining notes are on the crystal's structure and ground state.", "Another structure of this formula, one built by analogy with a form of Rb₂KGaF₆, in space group I4/m, lies 17 meV per atom below the crystal."]}, "run_times": {"this_property": ["r²SCAN+SOC single point with band energies (10 atoms, 4×4×4 k-mesh, with a search for the band edges over many further k-points): 4 s on 16 vCPUs (AMD EPYC)."]}}